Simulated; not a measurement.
{"formula": "Li2CaZrS4", "space_group": "P2/m", "property": "relaxed structure and formation energy", "method": {"name": "r²SCAN", "program": "dft", "known_error": "On compounds other than oxides and halides in our tests, it missed measured formation enthalpies by 0.06 eV per atom and volumes by 1.6% on average. Its competing phases and elements may have used any of our builds. Put on one zero, their energies agreed within 0.13 meV per atom in nine of ten, but about one magnetic run in fifty ended in another state."}, "notes": ["A learned potential took the relaxation's first steps, and DFT finished it. No distortion of lower symmetry was looked for, except any that an order of spins or orbitals brings, so the crystal may be unstable against one.", "The hull is built from a list of measured and predicted phases of these elements, in the same method. Most of those were relaxed by a learned potential and then loosely by DFT, which in a few left the potential's cell as it was.", "In our tests the cohesive energies of 22 transition metals missed by 0.4 eV per atom on average, and a compound carries its elements' errors in proportion.", "A label such as Li1 counts that element's sites, in the structure's order.", "The formation energy is relative to bcc Li, fcc Ca, ω-Zr (lower in r²SCAN than its usual form) and orthorhombic S₈.", "Our list of phases has no other structure of this formula, so none was compared.", "The gap in r²SCAN is typically 20 to 30% too narrow, by our tests."], "structure": {"cell": {"a": 6.477, "b": 3.803, "c": 6.682, "beta": 109.39}, "sites": [["Li", "1a", 0, 0, 0], ["Li", "1f", 0, 0.5, 0.5], ["Ca", "1e", 0.5, 0.5, 0], ["Zr", "1g", 0.5, 0, 0.5], ["S", "2m", 0.2529, 0, 0.7274], ["S", "2n", 0.2562, 0.5, 0.2697]], "relaxed_in": "r²SCAN", "before_relaxation": {"source": "a calculated one from the Alexandria database", "space_group": "P2/m", "cell": {"a": 6.487, "b": 3.812, "c": 6.696, "beta": 109.34}, "sites": [["Li", "1a", 0, 0, 0], ["Li", "1f", 0, 0.5, 0.5], ["Ca", "1e", 0.5, 0.5, 0], ["Zr", "1g", 0.5, 0, 0.5], ["S", "2m", 0.2514, 0, 0.7276], ["S", "2n", 0.2548, 0.5, 0.2693]]}}, "values": {"formation_energy_eV_per_atom": -1.864, "energy_above_hull_meV_per_atom": 50, "cohesive_energy_eV_per_atom": 4.71, "band_gap_eV": 1.31, "gap_is_direct": false, "least_direct_gap_eV": 1.33, "density_g_per_cm3": 2.92, "volume_Å3_per_atom": 19.41, "magnetic_order": "none", "dimensions_of_bonding": 3, "is_polar": false, "nearest_neighbours_Å": {"Zr–S": 2.55, "Li–S": 2.61, "Ca–S": 2.75}, "neighbours": {"Li1": "6 S (4 at 2.76 and 2 at 2.83 Å) [LiS₆ octahedron, angles 86 to 94°]", "Li2": "6 S (2 at 2.61 and 4 at 2.64 Å) [LiS₆ octahedron, angles 87 to 93°]", "Ca": "6 S (4 at 2.75 and 2 at 2.76 Å) [CaS₆ octahedron, angles 84 to 96°]", "Zr": "6 S (2 at 2.55 and 4 at 2.62 Å) [ZrS₆ octahedron, angles 87 to 93°]", "S1": "1 Zr at 2.55 Å, 3 Li (2 at 2.64 and 1 at 2.83 Å) and 2 Ca at 2.75 Å", "S2": "3 Li (1 at 2.61 and 2 at 2.76 Å), 2 Zr at 2.62 Å and 1 Ca at 2.76 Å"}, "shortest_distances_of_other_pairs_Å": {"Li–Ca": 3.76, "Li–Zr": 3.76, "Li–Li": 3.8, "Ca–Ca": 3.8, "Zr–Zr": 3.8, "Ca–Zr": 3.84}, "lowest_mixture_of_other_formulas": [{"formula": "Li2ZrS3", "space_group": "C2/m", "share_of_atoms": 0.75, "formation_energy_eV_per_atom": -1.732, "structure_is_by_analogy": true}, {"formula": "CaS", "space_group": "Fm-3m", "share_of_atoms": 0.25, "formation_energy_eV_per_atom": -2.461, "structure_is_from": "the Materials Project"}], "energy_above_that_mixture_meV_per_atom": 50}, "notes_on_the_results": {"notes": ["Through its 6 S, Li1 shares edges with 6 Li, 4 Ca and 2 Zr, and corners with 6 Zr. Through its 6 S, Li2 shares edges with 6 Li, 2 Ca and 4 Zr, and corners with 6 Ca. Through its 6 S, Ca shares edges with 6 Li, 2 Ca and 4 Zr, and corners with 6 Li. Through its 6 S, Zr shares edges with 6 Li, 4 Ca and 2 Zr, and corners with 6 Li.", "No moments survive from a start with parallel spins.", "The band gap is indirect, from a point near k = (0, 0.12, 0) to Γ. At their nearest, the two edges' k-points lie 0.21 Å⁻¹ apart. The least direct gap lies at Γ. Here k is in the reciprocal axes of the conventional cell."]}, "run_times": {"relaxation_and_ground_state": ["The learned potential PET-MAD, first guess at the structure, which DFT may not use (8 atoms): 10 s on 4 vCPUs (AMD EPYC).", "r²SCAN single point, 2 runs (8 atoms): 10 s (240 k-points) and 12 s (54 k-points, spin-polarised) on 4 vCPUs (Intel Xeon).", "r²SCAN relaxation (8 atoms, 54 k-points, 5 steps): 12 s on 4 vCPUs (Intel Xeon).", "r²SCAN single point with band energies, 2 runs (8 atoms, 54 k-points): 6 s (bands at 25 k-points) and 9 s (bands at 137 k-points) on 4 vCPUs (Intel Xeon).", "Together these used 3.9 vCPU-minutes."]}}